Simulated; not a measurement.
{"formula": "CaZnSiO4", "space_group": "Cmcm", "property": "refractive index and optical absorption", "method": {"name": "r²SCAN by independent particles, moved to HSE06's gap, without excitons, local fields, phonons or spin–orbit coupling", "program": "dft", "known_error": "In our tests on 54 crystals with direct gaps over 1.2 eV, it missed the refractive index measured below the gap by 3% on average, while Abbe numbers were about a quarter too high, and absorption near the edge was often only half the measured."}, "notes": ["The remaining notes are on the crystal's structure and ground state.", "The gap in r²SCAN is typically 20 to 30% too narrow, by our tests."], "values": {"refractive_index_at_long_wavelengths": 1.73, "electronic_permittivity": 2.98, "refractive_index_at_589_nm": 1.75, "refractive_index_at_589_nm_by_polarisation": {"along a": 1.72, "along b": 1.75, "along c": 1.76}, "birefringence_at_long_wavelengths": 0.041, "birefringence_at_589_nm": 0.043, "abbe_number": 55, "onset_of_direct_absorption_at_1_per_μm_eV": 5.54, "onset_above_band_gap_eV": 0.65, "onset_of_direct_absorption_at_10_per_μm_eV": 6.48, "direct_absorption_at_589_nm_per_μm": 0, "efficiency_of_an_ideal_solar_cell_0.5_μm_thick_by_direct_absorption_percent": 0.0}, "structure": {"cell": {"a": 5.976, "b": 9.013, "c": 6.248}, "sites": [["Ca", "4a", 0, 0, 0], ["Zn", "4c", 0, 0.3412, 0.25], ["Si", "4c", 0, 0.6389, 0.25], ["O", "8f", 0, 0.2577, 0.5357], ["O", "8g", 0.2147, 0.5234, 0.25]], "relaxed_in": "r²SCAN", "starting_structure": "a calculated one from the Alexandria database"}, "ground_state": {"method": "r²SCAN", "program": "dft", "energy_above_hull_meV_per_atom": 54, "magnetic_order": "none"}, "notes_on_the_results": {"notes": ["Every transition is moved up by 1.19 eV, which makes the least direct gap 4.91 eV, as in HSE06. The band gap in HSE06 is 4.89 eV, and without phonons nothing is absorbed between the two.", "The transition across r²SCAN's least direct gap, at Γ, is forbidden or nearly so: its Kane energy 2|p|²/m is under 0.01 eV. The first transition at that point whose mean Kane energy is 1 eV or more lies 0.56 eV higher.", "Direct absorption that is under 1 per μm, but can still matter in a thick piece, begins at the least direct gap of 4.91 eV.", "Some polarisation reaches 1 per μm at 5.47 eV, and at 5.71 eV all of them do, a spread of 0.23 eV. By axis, it is first reached at 5.47 eV along a, 5.71 eV along b and 5.56 eV along c.", "Up to 12 eV, the mean ε₂, smoothed, has peaks of 1.9 at 8.2 eV and 3.3 at 9.9 eV.", "The onsets share the error of HSE06's gap. In our tests on crystals other than halides to which it gave 4 to 6 eV, HSE06 missed 14 measured band gaps by 0.4 eV on average, nearly always too narrow, and 28 edges of absorption by as much, either way."]}, "run_times": {"this_property": ["HSE06 single point with band energies (14 atoms, 36 k-points, bands at 3 k-points): 19 s on 16 vCPUs (AMD EPYC).", "r²SCAN single point with independent-particle optics, 2 runs (14 atoms, 90 k-points): 14 s (1 k-point for the optics, 34 empty bands) and 2.0 min (49 empty bands) on 4 vCPUs (AMD EPYC).", "Together these used 14 vCPU-minutes."]}}